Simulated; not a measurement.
{"series": "TiCpCl2* + Al(CH3)2Cl2* → Ti(CH3)CpCl2* + Al(CH3)Cl2* (Cp is cyclopentadienyl, C5H5), on the clean faces of conductors", "what_changes": "the face", "about": "These values are gathered from the members' own records, and the series may have further members that aren't given here. A pair of members is compared in the methods that have both. The methods disagree on it if two put it in opposite orders, each by more than any stated margin, and it's otherwise too close to tell if one is within that margin. Signs are counted likewise. A percentage is null where the mean size is within the margin. Agreement between methods doesn't show that they're right.", "quantities": [{"quantity": "the reaction's energy, in eV", "methods_and_checks": ["Plane-wave PAW DFT. rev-vdW-DF2 made the structures and vibrations, from starts that learned potentials proposed, and r²SCAN+rVV10, optB88-vdW and RPBE are single points on those structures. optB88-vdW is close kin to rev-vdW-DF2, so their agreement shows little, and RPBE has no dispersion, so it binds large fragments too weakly. A star marks what is adsorbed. Each fragment is alone in its cell on a clean face, where a film that grows is crowded and rough. Energies are electronic, with no zero-point energy unless they say so. Against 9 binding energies of H, O and small molecules on Ru, Rh and Ir, derived from measurements, the mean absolute error was 0.33 eV (29% of the mean size) in rev-vdW-DF2, 0.49 (43%) in r²SCAN+rVV10, 0.33 (29%) in optB88-vdW and 0.29 (25%) in RPBE. In rev-vdW-DF2, all of them were too strong. RPBE's error is mostly that of NH₃ and two alkanes, which it binds too weakly or not at all. In rev-vdW-DF2, 7 differences between them of over 0.2 eV (0.61 on average) were 25% off, and 100% had the right sign. So rev-vdW-DF2 missed our pass mark (0.2 eV and 25%, with differences under 50% off and 85% right in sign). Trends between faces are barely tested. No measured case had a halogen, a precursor or a large ligand, or was on Mo or a compound. In all 26 whole reactions that were checked against tabulated enthalpies (of metal halides, carbonyls and RuO₄), all four methods put the way from the gaseous precursor to the film too far uphill, by a mean 1.6 to 1.9 eV a molecule (47% to 57% of the mean size). Their spread doesn't show this error, and how it's shared among the steps is unknown."], "members": [{"member": "Al₃Ti(110)", "note": "TiCpCl2* has a moment in r²SCAN+rVV10 that differs from rev-vdW-DF2's by over 2 μB, so that energy may include the slab's own magnetism.", "rev-vdW-DF2": 0.31, "r²SCAN+rVV10": 0.45, "optB88-vdW": 0.44, "RPBE": 0.88}, {"member": "γ-TiAl(110)", "note": "TiCpCl2* has a moment, but r²SCAN+rVV10 would make the whole slab a magnet. So that method ran without spin, and its energy includes rev-vdW-DF2's change with spin, of -0.02 eV. TiCpCl2* has a moment in RPBE that differs from rev-vdW-DF2's by over 2 μB, so that energy may include the slab's own magnetism.", "rev-vdW-DF2": 0.36, "r²SCAN+rVV10": 0.27, "optB88-vdW": 0.46, "RPBE": 0.83}]}, {"quantity": "the barrier, as the rise from the reactants to the highest of them, the top and the products, in eV"}]}